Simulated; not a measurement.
{"formula": "ScRhIn2", "space_group": "Cmcm", "property": "orbital make-up of the electronic states", "method": {"name": "r²SCAN, with Löwdin's projections of the states", "program": "our DFT code", "known_error": "In our tests on 61 crystals, our DFT code and VASP agreed within 0.05 eV on a centre and 1 point on a share nine times in ten, but another choice of orbitals often changes a share by 10 to 60% of itself, and typically moves a centre by 0.1 eV, or by 0.3 for an early metal's d and 0.7 for a metal's p."}, "notes": ["Our DFT code projects the states on free atoms' orbitals, made orthogonal by Löwdin's method, and our own script averages over energy, so counts and shares are approximate.", "A shell's centre is the mean energy of the middle 80% of its filled states, over all its element's atoms, and its marks are the means around their 10% and 90% points. Its count includes its share of the bonds, so a formally empty shell has one too.", "Energies are from the Fermi level, and states are counted down to −12 eV, or −17 for Sc 3d, In 5s and In 5p. A shell may have gaps between its marks, so its centre is a mean and needn't be a level. Weight in a distant band can pull a mark far out, and the centre too.", "Densities of states are of both spins, and are converged to about 5%, except beside narrow peaks and in dips. Those at the Fermi level are averaged over about 0.1 eV, so beside a steep edge they take in its tail.", "The rest of the states lies in shells that aren't named, such as most elements' outer s, or in no orbital, as between the atoms. Most metals' empty p shells aren't projected on, so their neighbours' counts and shares take in part of that weight.", "The d shell of Sc is wide enough to take in part of the neighbours' states, so its weight in the filled states and at the Fermi level can be too high.", "These states are calculated without spin–orbit coupling, which would split In 5p."], "structure": {"cell": {"a": 3.716, "b": 10.033, "c": 8.664}, "sites": [["Sc", "4c", 0, 0.0712, 0.25], ["Rh", "4c", 0, 0.7638, 0.25], ["In", "8f", 0, 0.3606, 0.0455]], "relaxed_in": "r²SCAN", "starting_structure": "a calculated one from the Alexandria database"}, "values": {"filled_shells": {"Sc 3d": {"electrons_per_atom": 1.7, "centre_eV": -2.07, "lower_mark_eV": -5.0, "upper_mark_eV": -0.3}, "Rh 4d": {"electrons_per_atom": 8.5, "centre_eV": -2.49, "lower_mark_eV": -3.9, "upper_mark_eV": -1.2}, "In 5s": {"electrons_per_atom": 1.1, "centre_eV": -6.07, "lower_mark_eV": -8.6, "upper_mark_eV": -1.9}, "In 5p": {"electrons_per_atom": 2.2, "centre_eV": -3.14, "lower_mark_eV": -7.0, "upper_mark_eV": -0.6}}, "states_at_the_fermi_level_per_eV_per_atom": 0.49, "mean_states_per_eV_per_atom_in_ranges_from_the_fermi_level": {"−1.5 to 0 eV": 0.57, "−0.3 to 0 eV": 0.48, "0 to 0.3 eV": 0.45, "0 to 1.5 eV": 0.57}, "shares_at_the_fermi_level_percent": {"In 5p": 36, "Sc 3d": 33, "Rh 4d": 18, "In 5s": 5, "the rest": 8}, "states_at_the_fermi_level_per_eV_per_atom_of_its_element": {"Sc 3d": 0.66, "Rh 4d": 0.35, "In 5s": 0.046, "In 5p": 0.35}}, "ground_state": {"method": "r²SCAN", "program": "our DFT code", "energy_above_hull_meV_per_atom": 44, "magnetic_order": "none"}, "notes_on_the_results": {"notes": ["Within 1.5 eV of the Fermi level the density of states, per eV and atom and averaged over about 0.1 eV, is highest (1.36) at the upper end of that range. Within 1.5 eV of the Fermi level it is lowest (0.30) at +0.75 eV."]}, "run_times": {"this_property": ["Our DFT code, r²SCAN single point with density of states (8 atoms, 400 k-points, 2,888-point k-mesh for the density of states): 47 s on 16 vCPUs (Intel Xeon)."]}}